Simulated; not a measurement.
{"formula": "KSO3Cl", "space_group": "P-3m1", "property": "refractive index and optical absorption", "method": {"name": "r²SCAN by independent particles, moved to HSE06's gap, without excitons, local fields, phonons or spin–orbit coupling", "program": "dft", "known_error": "In our tests on 54 crystals with direct gaps over 1.2 eV, it missed the refractive index measured below the gap by 3% on average, while Abbe numbers were about a quarter too high, and absorption near the edge was often only half the measured."}, "notes": ["Local fields, which are strong in a molecule or a molecular ion, would lower the index most along its bonds, and can halve the birefringence.", "The remaining notes are on the crystal's structure and ground state.", "The gap in r²SCAN is typically 20 to 30% too narrow, by our tests."], "caution": "The crystal's structure or ground state is in some doubt; see the notes after the results.", "values": {"refractive_index_at_long_wavelengths": 1.55, "electronic_permittivity": 2.39, "refractive_index_at_589_nm": 1.56, "refractive_index_at_589_nm_by_polarisation": {"across c": 1.53, "along c": 1.63}, "birefringence_at_long_wavelengths": 0.091, "birefringence_at_589_nm": 0.1, "abbe_number": 56, "onset_of_direct_absorption_at_1_per_μm_eV": 6.73, "onset_above_band_gap_eV": 0.73, "onset_of_direct_absorption_at_10_per_μm_eV": 7.28, "direct_absorption_at_589_nm_per_μm": 0, "efficiency_of_an_ideal_solar_cell_0.5_μm_thick_by_direct_absorption_percent": 0.0}, "structure": {"cell": {"a": 5.941, "c": 7.918}, "sites": [["K", "1a", 0, 0, 0], ["K", "1b", 0, 0, 0.5], ["S", "2d", "1/3", "2/3", 0.2294], ["Cl", "2d", "1/3", "2/3", 0.9621], ["O", "6i", 0.1963, 0.8037, 0.2698]], "relaxed_in": "r²SCAN", "starting_structure": "a calculated one, made by putting other elements into a structure from the Materials Project or the Crystallography Open Database and relaxing it with the learned potential PET-OMat"}, "ground_state": {"method": "r²SCAN", "program": "dft", "energy_above_hull_meV_per_atom": 5, "magnetic_order": "none"}, "notes_on_the_results": {"notes": ["Every transition is moved up by 1.24 eV, which makes the least direct gap 6.01 eV, as in HSE06. That is also its band gap, to within 0.02 eV.", "The transition across r²SCAN's least direct gap, at Γ, is forbidden or nearly so: its Kane energy 2|p|²/m is under 0.01 eV. The first transition at that point whose mean Kane energy is 1 eV or more lies 1.47 eV higher.", "Direct absorption that is under 1 per μm, but can still matter in a thick piece, begins at the least direct gap of 6.01 eV.", "Some polarisation reaches 1 per μm at 6.71 eV, and at 7.00 eV all of them do, a spread of 0.29 eV. By axis, it is first reached at 6.71 eV across c and 6.94 eV along c. In between, the strongest absorption falls back to 0.70 per μm, at 6.87 eV.", "Up to 13 eV, the mean ε₂, smoothed by 0.1 eV, has peaks of 5.3 at 8.1 eV, 1.7 at 9.0 eV, 3.7 at 11.2 eV and 4.2 at 12.8 eV.", "The onsets share the error of HSE06's gap. In our tests on crystals other than halides to which it gave 4 to 6 eV, HSE06 missed 14 measured band gaps by 0.4 eV on average, nearly always too narrow, and 28 edges of absorption by as much, either way.", "The remaining notes are on the crystal's structure and ground state.", "The crystal lies 5 meV per atom above another structure of this formula, one built by analogy with a form of KSO₃F, in space group Pnma."]}, "run_times": {"this_property": ["HSE06 single point with band energies (12 atoms, 36 k-points, bands at 3 k-points): 15 s on 16 vCPUs (Intel Xeon).", "r²SCAN single point with independent-particle optics (12 atoms, 100 k-points, 87 bands, k·p interpolation between the k-points): 35 s on 4 vCPUs (Intel Xeon).", "r²SCAN single point with independent-particle optics (12 atoms, 100 k-points, 1 k-point for the optics, 28 empty bands): 13 s on 4 vCPUs (Intel Xeon).", "Together these used 7.2 vCPU-minutes."]}}